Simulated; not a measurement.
{"formula": "CuFeO2", "space_group": "R-3m", "property": "band gap and magnetic moments under pressure", "method": {"name": "r²SCAN+U (U = 2.5 eV on Fe), from cells of slightly less and more volume with the shape and atoms relaxed, at 0 K", "program": "dft", "known_error": "In our tests of r²SCAN on nine mostly stiff crystals without moments, the gap's dE/d ln V was on average 1.0 eV from the measured one and its dE/dP 7 meV per GPa, though a soft crystal's error per GPa can be many times that, and those tests say nothing of a magnet's slopes."}, "notes": ["The remaining notes are on the crystal's structure and ground state.", "r²SCAN binds monovalent Cu in oxides too weakly against divalent Cu and the metal, by about 0.1 eV for each Cu atom in our test against measurement. So it makes Cu₂O unstable against CuO and Cu, though the real one is stable.", "In our tests on oxides, the gap in r²SCAN with a U missed measured ones by 0.5 eV on average, and was about as often too wide as too narrow.", "r²SCAN+U can choose the wrong magnetic order, or give one to a crystal that really has none."], "caution": "Some of these results are doubtful; see the notes after them.", "values": {"gap_slope_with_pressure_meV_per_GPa": -8.0, "gap_slope_with_log_volume_eV": 1.19, "least_direct_gap_slope_with_log_volume_eV": 0.71, "log_moment_slope_with_log_volume": 0.06, "hydrostatic_bulk_modulus_GPa": 149}, "measured": ["The measured bulk modulus is 148 GPa, by x-ray diffraction under pressure (quoted by Garg et al., arXiv:1409.3333, 2014).", "Crystals usually soften as they warm, so a modulus that is measured at room temperature tends to lie below the true one at 0 K.", "Measured: bulk modulus 156 GPa (3-layer polytype, powder, high-pressure XRD to 10 GPa).", "Measured: bulk modulus 148 GPa (powder, high-pressure X-ray diffraction)."], "structure": {"cell": {"a": 3.039, "c": 17.134}, "sites": [["Cu", "3a", 0, 0, 0], ["Fe", "3b", 0, 0, 0.5], ["O", "6c", 0, 0, 0.1066]], "relaxed_in": "r²SCAN+U (U = 2.5 eV on Fe)", "starting_structure": "a measured one from the Crystallography Open Database"}, "ground_state": {"method": "r²SCAN+U", "program": "dft", "energy_above_hull_meV_per_atom": 12, "band_gap_eV": 0.93, "magnetic_order": "antiferromagnetic"}, "notes_on_the_results": {"notes": ["With 2% less and more volume (steps of 0.02 in ln V), and the shape and atoms relaxed, in the same magnetic order, the pressure changes by +3.10 and −2.87 GPa, which is a bulk modulus of 149 GPa. Each 1% of volume changes a by 0.46% and c by 0.08%.", "The r²SCAN+U gap changes by −26 meV when squeezed and by +22 meV when stretched, so dE/d ln V is 1.19 eV and dE/dP is −8.0 meV per GPa.", "The least direct gap changes by −16 meV when squeezed and by +12 meV when stretched, so its dE/d ln V is 0.71 eV and its dE/dP is −4.7 meV per GPa.", "The integral of the spin density's size, which is 1.18 μB per atom, changes by −0.13% when squeezed and by +0.12% when stretched, so d ln m/d ln V is 0.06.", "A slope of under 1 eV in the volume is within the method's error, so even its sign is unsure.", "The remaining notes are on the crystal's structure and ground state.", "In its magnetic order, a distortion strains the crystal by up to 0.2%, which is averaged out in the structure that is given."]}, "run_times": {"this_property": ["r²SCAN+U relaxation in a fixed cell, 7 runs (16 atoms, 240 k-points, spin-polarised): from 28 s (2 steps) to 2.4 min (6 steps) on 16 vCPUs (AMD EPYC), summing to 6.8 min.", "r²SCAN+U single point with band energies, 3 runs (16 atoms, 240 k-points, spin-polarised): from 17 s to 40 s (both of those: bands at 65 k-points) on 16 vCPUs (AMD EPYC), summing to 74 s.", "Together these used 2.2 vCPU-hours."]}}